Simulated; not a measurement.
{"material": "amorphous Zr₀.₉Y₀.₁O₁.₉₅ on Si", "family": "amorphous insulators on silicon, germanium and other cubic channels", "design": {"channel": "Si", "host": "Zr", "guest": "Y", "share": 0.1, "nitrogen": 0}, "what": "one cell of amorphous Zr₀.₉Y₀.₁O₁.₉₅", "formula": "Y4Zr31O68", "method": "Quenched from the melt with the learned potential PET-MAD, which also gave the vibrations, and relaxed with its cell in r²SCAN (our DFT code). The gap with vibrations is from one snapshot, so its difference from the gap at rest is noisy. A gap is at Γ. It passes over one filled level for every 20 anions, and up to as many empty ones that are spread over fewer than ten atoms. The optical permittivity is from r²SCAN in VASP.", "check_against_measurements": {"summary": "This method failed its check, against internal photoemission from one group on 12 channels and photoemission from seven groups on silicon. Between channels, a change in the insulator's conduction edge over the channel's valence edge was 0.68 eV off (root mean square), where 0.5 was allowed and predicting no change gives 0.70. A change of insulator was 0.69 eV off for electrons, against 0.64, and 0.87 for holes, against 0.92. Without silica, both were about twice as far off as predicting no change. Against internal photoemission, the conduction edges of insulators other than silica lay 0.5 eV too low on silicon, on average, and 0.5 eV too high on germanium. Barriers for holes were 0.7 eV too high on average, and Al₂O₃'s and HfO₂'s on silicon 0.9 to 2.3 eV too high. Nine of the alloy channels weren't compared, SiGe among them. The channel's gap, which the barrier for electrons subtracts, is unchecked, as are the density, the permittivity and the bonds.", "properties": {}}, "caveats": ["By our own rule, a cell is partly crystallised if its cations' strongest Bragg peak is over half a perfect crystal's. Glassy ones have 0.15 to 0.4 of it, and some lie between.", "The hybrid's gaps of these glasses can miss those of real films by about 2 eV either way. Silica's is 9.9 eV against a measured 8.9 (Afanas'ev and Stesmans, 2000)."], "quench_ps": 13.8, "partly_crystallised": false, "density_g_cm3": 5.21, "optical_permittivity_zz": 4.398, "gap_ev": {"r2scan": 4.275, "hse06": 5.335, "dielectric_dependent_pbe0": 5.887, "dielectric_dependent_pbe0_with_vibrations": 5.517}, "cations": {"Y": {"anions_around": 7.75, "median_bond_angstrom": 2.317}, "Zr": {"anions_around": 6.419, "median_bond_angstrom": 2.122}}, "largest_force_left_ev_angstrom": 0.055, "structure_from_learned_potential": {"lattice_angstrom": [[11.079, 0.0, 0.0], [0.0, 11.079, 0.0], [0.0, 0.0, 11.079]], "sites_fractional": [["O", 0.2366, 0.6491, 0.4191], ["O", 0.4865, 0.7213, 0.3715], ["O", 0.7025, 0.5716, 0.2963], ["Zr", 0.7254, 0.1559, 0.2427], ["O", 0.1046, 0.8474, 0.8235], ["O", 0.7896, 0.2771, 0.3671], ["Zr", 0.7495, 0.3212, 0.9419], ["O", 0.9671, 0.0759, 0.7145], ["O", 0.5004, 0.1611, 0.5345], ["Zr", 0.9522, 0.3376, 0.4232], ["O", 0.1084, 0.7, 0.6333], ["O", 0.36, 0.2657, 0.0194], ["O", 0.4902, 0.4854, 0.3518], ["Y", 0.3841, 0.0213, 0.6038], ["O", 0.8887, 0.1527, 0.1777], ["Zr", 0.2202, 0.3353, 0.1266], ["O", 0.9285, 0.4975, 0.2748], ["Zr", 0.5875, 0.8825, 0.3588], ["O", 0.0526, 0.4771, 0.7481], ["Zr", 0.3392, 0.3242, 0.8429], ["Zr", 0.9553, 0.7743, 0.7127], ["O", 0.4541, 0.4811, 0.1069], ["Zr", 0.5181, 0.0947, 0.9416], ["O", 0.7392, 0.0158, 0.364], ["O", 0.3593, 0.0304, 0.0157], ["Zr", 0.4844, 0.6221, 0.7778], ["O", 0.1084, 0.3323, 0.3241], ["O", 0.8405, 0.7211, 0.1023], ["O", 0.6021, 0.8069, 0.1807], ["O", 0.6435, 0.609, 0.0594], ["Zr", 0.5318, 0.6164, 0.211], ["O", 0.7547, 0.1337, 0.6149], ["Zr", 0.1777, 0.503, 0.6137], ["O", 0.2239, 0.4526, 0.9513], ["Zr", 0.6035, 0.2261, 0.6695], ["O", 0.9546, 0.6607, 0.8531], ["O", 0.9888, 0.1379, 0.4344], ["Zr", 0.2008, 0.9908, 0.9284], ["Y", 0.999, 0.7991, 0.0063], ["O", 0.2354, 0.5104, 0.1919], ["Y", 0.8559, 0.472, 0.6869], ["Zr", 0.2608, 0.7879, 0.7245], ["Zr", 0.0555, 0.2377, 0.7398], ["Zr", 0.4088, 0.2859, 0.4289], ["O", 0.574, 0.2773, 0.9486], ["Zr", 0.6876, 0.7781, 0.9965], ["O", 0.951, 0.3049, 0.8688], ["O", 0.8257, 0.8775, 0.9084], ["Zr", 0.6369, 0.7932, 0.63], ["Zr", 0.1105, 0.5468, 0.315], ["Zr", 0.42, 0.8903, 0.1217], ["Zr", 0.8067, 0.5428, 0.1381], ["O", 0.457, 0.8009, 0.7099], ["O", 0.3111, 0.4291, 0.4977], ["O", 0.5716, 0.2676, 0.3105], ["O", 0.716, 0.3528, 0.7627], ["O", 0.713, 0.7823, 0.4573], ["O", 0.9601, 0.3128, 0.6031], ["O", 0.5548, 0.9106, 0.9834], ["O", 0.643, 0.7076, 0.8251], ["O", 0.4553, 0.4447, 0.7959], ["O", 0.3866, 0.7116, 0.1489], ["O", 0.1507, 0.9529, 0.3328], ["O", 0.043, 0.3576, 0.0717], ["O", 0.5913, 0.1236, 0.1163], ["O", 0.2244, 0.8322, 0.0413], ["Zr", 0.9947, 0.1755, 0.0356], ["O", 0.2188, 0.3285, 0.7008], ["O", 0.3491, 0.2772, 0.2533], ["O", 0.8107, 0.466, 0.4947], ["O", 0.7954, 0.8983, 0.6695], ["O", 0.7058, 0.3628, 0.1293], ["O", 0.3339, 0.676, 0.8763], ["O", 0.8125, 0.1496, 0.9511], ["O", 0.4365, 0.18, 0.7731], ["O", 0.1566, 0.173, 0.8893], ["O", 0.0273, 0.9995, 0.9993], ["O", 0.025, 0.7092, 0.3318], ["O", 0.1485, 0.1598, 0.1524], ["O", 0.8447, 0.4813, 0.9675], ["O", 0.3237, 0.6119, 0.6518], ["Zr", 0.1328, 0.8151, 0.4435], ["Zr", 0.1507, 0.1305, 0.3362], ["O", 0.6326, 0.0693, 0.7984], ["O", 0.5706, 0.3681, 0.5453], ["O", 0.0471, 0.5017, 0.4861], ["O", 0.9755, 0.8748, 0.5253], ["Zr", 0.8109, 0.0306, 0.8066], ["O", 0.4419, 0.9632, 0.2798], ["Zr", 0.508, 0.3135, 0.1324], ["Zr", 0.0312, 0.4884, 0.9302], ["Zr", 0.8617, 0.0261, 0.5159], ["Y", 0.8543, 0.6525, 0.4255], ["O", 0.5476, 0.9228, 0.5351], ["O", 0.8419, 0.6612, 0.6279], ["O", 0.0817, 0.6224, 0.0528], ["O", 0.5604, 0.6212, 0.6001], ["Zr", 0.4126, 0.5976, 0.4801], ["O", 0.2672, 0.8682, 0.5567], ["O", 0.2962, 0.9673, 0.7759], ["Zr", 0.2651, 0.6321, 0.0405], ["Zr", 0.6632, 0.4115, 0.3994], ["O", 0.2776, 0.1533, 0.4651]]}, "structure_after_r2scan": {"lattice_angstrom": [[11.116, 0.123, -0.092], [0.123, 11.045, 0.161], [-0.092, 0.161, 11.092]], "sites_fractional": [["O", 0.236, 0.6446, 0.4189], ["O", 0.4882, 0.7217, 0.3729], ["O", 0.7019, 0.57, 0.2961], ["Zr", 0.7302, 0.1649, 0.2378], ["O", 0.1008, 0.8433, 0.8216], ["O", 0.7898, 0.2766, 0.37], ["Zr", 0.7497, 0.3249, 0.9398], ["O", 0.9776, 0.0802, 0.7364], ["O", 0.4997, 0.1601, 0.5406], ["Zr", 0.9508, 0.3353, 0.4284], ["O", 0.1081, 0.6985, 0.6316], ["O", 0.3668, 0.2634, 0.0215], ["O", 0.488, 0.4876, 0.3472], ["Y", 0.3845, 0.0132, 0.5992], ["O", 0.8977, 0.1526, 0.1859], ["Zr", 0.2207, 0.3263, 0.1232], ["O", 0.9294, 0.4947, 0.2767], ["Zr", 0.5841, 0.8846, 0.3525], ["O", 0.0559, 0.4753, 0.7492], ["Zr", 0.3417, 0.3251, 0.8436], ["Zr", 0.9552, 0.7733, 0.7094], ["O", 0.4461, 0.4914, 0.098], ["Zr", 0.522, 0.0996, 0.9458], ["O", 0.7346, 0.0188, 0.3595], ["O", 0.3603, 0.0339, 0.0004], ["Zr", 0.4858, 0.6254, 0.7772], ["O", 0.1057, 0.3264, 0.3318], ["O", 0.8435, 0.7143, 0.1001], ["O", 0.5997, 0.8041, 0.1803], ["O", 0.6417, 0.6093, 0.06], ["Zr", 0.5309, 0.6212, 0.2115], ["O", 0.7581, 0.1332, 0.6175], ["Zr", 0.1812, 0.503, 0.614], ["O", 0.225, 0.4468, 0.9505], ["Zr", 0.6029, 0.2245, 0.6728], ["O", 0.9511, 0.6598, 0.8541], ["O", 0.9841, 0.1346, 0.442], ["Zr", 0.1979, 0.9924, 0.9206], ["Y", 0.0012, 0.7987, 0.0053], ["O", 0.2299, 0.4984, 0.1925], ["Y", 0.8563, 0.4691, 0.6868], ["Zr", 0.2575, 0.7882, 0.7226], ["Zr", 0.0585, 0.2425, 0.7476], ["Zr", 0.409, 0.2853, 0.4271], ["O", 0.5752, 0.2855, 0.951], ["Zr", 0.6877, 0.7783, 0.9944], ["O", 0.9469, 0.3101, 0.8687], ["O", 0.8246, 0.8795, 0.913], ["Zr", 0.6417, 0.7918, 0.6275], ["Zr", 0.1115, 0.5402, 0.3169], ["Zr", 0.411, 0.8902, 0.1131], ["Zr", 0.8051, 0.5385, 0.1393], ["O", 0.4548, 0.8056, 0.7071], ["O", 0.3133, 0.4283, 0.4975], ["O", 0.5725, 0.2689, 0.3117], ["O", 0.7139, 0.3539, 0.7605], ["O", 0.7153, 0.7854, 0.4552], ["O", 0.9585, 0.3107, 0.6078], ["O", 0.5549, 0.9122, 0.9825], ["O", 0.6443, 0.7103, 0.8237], ["O", 0.4526, 0.4484, 0.7949], ["O", 0.3791, 0.7111, 0.1534], ["O", 0.1412, 0.9492, 0.3318], ["O", 0.0422, 0.3576, 0.0721], ["O", 0.5914, 0.1276, 0.1207], ["O", 0.2301, 0.8456, 0.0381], ["Zr", 0.9948, 0.1748, 0.0392], ["O", 0.2218, 0.3276, 0.7002], ["O", 0.3544, 0.2828, 0.2502], ["O", 0.809, 0.4649, 0.4954], ["O", 0.7983, 0.9006, 0.6724], ["O", 0.7077, 0.3586, 0.1323], ["O", 0.3369, 0.6771, 0.8767], ["O", 0.8138, 0.1522, 0.9575], ["O", 0.4405, 0.1828, 0.7784], ["O", 0.1601, 0.1828, 0.9013], ["O", 0.0271, 0.0012, 0.9968], ["O", 0.0231, 0.7047, 0.331], ["O", 0.1506, 0.1567, 0.1587], ["O", 0.8428, 0.4824, 0.9698], ["O", 0.3259, 0.6136, 0.6504], ["Zr", 0.1278, 0.8103, 0.4429], ["Zr", 0.1427, 0.1268, 0.3416], ["O", 0.6393, 0.0777, 0.8049], ["O", 0.5659, 0.3691, 0.5432], ["O", 0.048, 0.498, 0.489], ["O", 0.9711, 0.8739, 0.5237], ["Zr", 0.8177, 0.0343, 0.8099], ["O", 0.4347, 0.9603, 0.2707], ["Zr", 0.5075, 0.3189, 0.1318], ["Zr", 0.0306, 0.4921, 0.93], ["Zr", 0.8516, 0.0232, 0.5097], ["Y", 0.8534, 0.6502, 0.4228], ["O", 0.5495, 0.9223, 0.529], ["O", 0.8407, 0.6609, 0.627], ["O", 0.0957, 0.6243, 0.0429], ["O", 0.5621, 0.6234, 0.6024], ["Zr", 0.414, 0.5967, 0.4805], ["O", 0.2638, 0.8649, 0.5518], ["O", 0.2833, 0.9695, 0.764], ["Zr", 0.2784, 0.6138, 0.0403], ["Zr", 0.6615, 0.4103, 0.401], ["O", 0.2805, 0.1488, 0.4587]]}, "run_times": ["r²SCAN and HSE06 on the channel's crystal in our DFT code (8 atoms): 26 s on 16 vCPUs (Intel Xeon).", "melt, quench and vibrations of the glass with PET-MAD, 6 runs (103 atoms): 875 to 2,463 s each on 4 vCPUs (AMD EPYC, Intel Xeon).", "r²SCAN relaxation of the glass in our DFT code, 6 runs (103 atoms): 186 to 377 s each on 16 vCPUs (AMD EPYC).", "levels of the glass in our DFT code, once with HSE06 and twice with dielectric-dependent PBE0, 6 runs (103 atoms): 260 to 349 s each on 16 vCPUs (AMD EPYC, Intel Xeon).", "melt and quench of the insulator on the channel with PET-MAD, 10 runs (216 atoms): 528 to 1,448 s each on 16 vCPUs (AMD EPYC, Intel Xeon).", "r²SCAN relaxation of the stack in our DFT code, 10 runs (216 atoms): 92 to 184 s each on 16 vCPUs (AMD EPYC, Intel Xeon)."]}